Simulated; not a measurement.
{"formula": "Bi2Se2S", "space_group": "Pnma", "property": "point defect", "of": {"defect": "S vacancy"}, "method": {"name": "r²SCAN+rVV10 supercell at one k-point, searched from several starting structures in PBEsol, corrected for its size, and set against HSE06's band edges", "program": "VASP 6.6.1, with our DFT code for the band edges and the permittivity, and pydefect 0.10.1 for the correction", "known_error": "Seven anion vacancies' levels were 0.6 eV from measured ones on average; formation energies were 0.5 eV off for Schottky and Frenkel pairs, nearly all in halides, and a like calculation of neutral oxygen vacancies was 0.8 eV off."}, "notes": ["Charges from +2 to −2 were calculated, in a supercell of 60 atoms whose images lie 11.4 Å apart. There, at one mean-value k-point, away from Γ, VASP relaxed 14 defect structures with PBEsol, and then, with r²SCAN+rVV10, the best at each charge that the defect held. A relaxation stops, often at its first step in the second functional, once it is predicted to gain under 4 meV more in the first or 8 meV in the second, and that gain is counted. One that runs out of steps may have up to 50 meV left. The size correction (after Kumagai and Oba) uses a static permittivity of 21 to 110 by axis.", "Only the nearest neighbours are listed, so longer bonds may be left out.", "The remaining notes are on the crystal's structure and ground state.", "Without spin–orbit coupling, the gap in r²SCAN+rVV10 of a compound of Pb, Bi or Po can be far wider than the real one, as it is in PbTe and Bi₂Te₃.", "With spin–orbit coupling a gap in r²SCAN+rVV10 is usually too narrow, so it needn't be nearer the real one than the gap without."], "caution": "The crystal's structure or ground state is in some doubt; see the notes after the results.", "values": {"host_band_gap_eV": 1.54, "stable_charges": [2, 0, -2], "transition_levels": [{"charges": "+2/0", "above_valence_band_eV": 1.18, "below_conduction_band_eV": 0.36}, {"charges": "0/-2", "above_valence_band_eV": 1.23, "below_conduction_band_eV": 0.31}], "formation_energy_with_fermi_level_at_valence_band_top_eV": {"+2": -1.27, "+1": 0.07, "0": 1.09, "-1": 2.51, "-2": 3.55}, "formation_energy_with_fermi_level_in_mid_gap_eV": 0.27, "growth_for_these_energies": {"favours_the_defect": "most", "chemical_potentials_from_elements_at_0_K_eV": {"S": -0.76}, "in_equilibrium_with": ["the phases into which the crystal would decompose, in its place", "elemental Bi", "solid Bi₂S₃ from the Materials Project"]}, "opposite_growth": {"chemical_potentials_from_elements_at_0_K_eV": {"S": -0.03}, "in_equilibrium_with": ["the phases into which the crystal would decompose, in its place", "elemental Se", "solid Bi₂S₃ from the Materials Project", "solid Bi₂Se₃ from the Materials Project"], "adds_to_formation_energy_eV": 0.73}, "capture_of_a_carrier": {"charge_before": 0, "captures": "hole", "zero_phonon_line_eV": 1.03, "relaxation_energy_eV": 0.44, "mean_phonon_energy_meV": 9, "huang_rhys_factor": 47.1, "classical_barrier_to_nonradiative_capture_eV": 0.2, "emission_peak_if_radiative_eV": 0.59, "emission_width_at_300_K_eV": 0.36}}, "structure": {"cell": {"a": 11.651, "b": 4.084, "c": 11.366}, "sites": [["Bi", "4c", 0.0131, 0.25, 0.1656], ["Bi", "4c", 0.3387, 0.25, 0.9627], ["Se", "4c", 0.0526, 0.25, 0.6337], ["Se", "4c", 0.2217, 0.25, 0.2994], ["S", "4c", 0.3815, 0.25, 0.5546]], "relaxed_in": "r²SCAN+rVV10", "starting_structure": "a calculated one from the Materials Project"}, "ground_state": {"method": "r²SCAN+rVV10", "program": "our DFT code", "energy_above_hull_meV_per_atom": 9, "magnetic_order": "none"}, "notes_on_the_results": {"notes": ["Aligned by the mean electrostatic potential, HSE06's valence-band top lies 0.21 eV below r²SCAN+rVV10's, and its conduction-band bottom 0.07 eV above r²SCAN+rVV10's, whose gap is 1.26 eV with the supercell's settings. These values leave out spin–orbit coupling, which narrows the ground state's gap by 0.47 eV. Unless it is said below, a deep level stays put while those edges move, so its depth changes by that edge's shift.", "The level (+2/0) takes more than one electron at once (negative U), and there the charge +1 lies 0.15 eV higher. The level (0/−2) takes more than one electron at once (negative U), and there the charge −1 lies 0.19 eV higher.", "At a charge of +2, its 3 nearest Bi (at first 2.70 to 2.93 Å away) move about 0.3 Å outwards. At a charge of 0, its 3 nearest Bi (at first 2.70 to 2.93 Å away) move by up to 0.3 Å outwards and 0.3 Å inwards. At a charge of −2, one Bi atom nearby moves 1.2 Å towards the site, and then has 2 S at 2.77 to 3.13 Å, 1 Se at 2.99 Å and 2 Bi at 3.29 to 3.33 Å.", "These energies put the crystal 8 meV per atom above its competing phases of other formulas, which is within the functional's error, so it is taken as level with them, which narrows the chemical potentials' range or fixes them.", "At a charge of 0 the defect can capture a hole from the valence-band top, which frees 1.03 eV. The atoms then move, by 8.3 amu^½ Å in mass-weighted distance, and give 0.44 eV to phonons, so the emission peaks at 0.59 eV. Of that relaxation, 0.09 eV is the correction for the cell's size, mostly for the ions' polarisation beyond it. The motion and its forces are only those within the cell. By the forces that set off that motion, the phonons' mean energy is 9 meV, and so the Huang–Rhys factor is 47. That makes the band 0.15 eV wide at half its height in the cold, and 0.36 eV at 300 K. The two states' parabolas cross 0.20 eV up, which is the classical barrier to capture without light. Any error in HSE06's gap passes into these energies. This capture is at the level (+1/0), 1.03 eV above the valence-band top and 0.51 eV below the conduction-band bottom. That isn't among the levels above, since the state at a charge of +1 misses being stable by 0.15 eV where it comes nearest. In that state, with one unpaired electron and 44% of the atoms' spin on one Bi, its 3 nearest Bi (at first 2.70 to 2.93 Å away) move by up to 0.2 Å outwards. Stiff modes rule the phonons' mean energy, so the Huang–Rhys factor is a lower bound. In our tests in GaN, this method's emission peaks were 0.15 to 0.9 eV too low.", "With the Fermi level less than 0.63 eV above the valence-band top its energy is below zero, so it would form until it had pushed the Fermi level back.", "The remaining notes are on the crystal's structure and ground state.", "The crystal lies 9 meV per atom above another structure of this formula, one built by analogy with a form of Bi₂Te₂S, in space group R-3m.", "The ground state's band edges weren't searched for again with spin–orbit coupling, so its gap with that may be too wide."]}, "run_times": {"this_property": ["Our DFT code, r²SCAN single point, 2 runs (20 atoms): 18 s (20 k-points) and 24 s (84 k-points) on 4 vCPUs.", "Our DFT code, r²SCAN single point with band energies, 3 runs (20 atoms, 20 k-points): from 26 s (bands at 24 k-points) to 33 s (bands at 18 k-points) on 4 vCPUs (Intel Xeon), summing to 91 s.", "Our DFT code, HSE06 single point with band energies (20 atoms, 32 k-points, bands at 4 k-points): 3.4 min on 32 vCPUs (AMD EPYC).", "Our DFT code, r²SCAN single point with band energies (20 atoms, 63 k-points, bands at 4 k-points): 36 s on 4 vCPUs (AMD EPYC).", "Our DFT code, r²SCAN DFPT Γ-point phonons, permittivity and Born charges with their ground state (20 atoms, 40 k-points, further k-points of its own for the field's response): 3.8 min on 16 vCPUs (AMD EPYC).", "pydefect, finite-size charge corrections, 16 runs: 2 to 4 s each on 4 vCPUs (AMD EPYC), summing to 47 s.", "Its runs, timed or not, include those on the perfect crystal, and any on an element, but not those behind its hull of competing phases."]}}